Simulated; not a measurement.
{"formula": "C2H8Br2Si2", "space_group": "Pbca", "property": "refractive index and optical absorption", "method": {"name": "r²SCAN+rVV10 by independent particles, moved to HSE06's gap, without excitons, local fields, phonons or spin–orbit coupling", "program": "dft", "known_error": "In our tests on three crystals of molecules or rare-gas atoms the refractive index was 6 to 9% too high, partly because their relaxed cells are denser than the measured ones."}, "notes": ["Local fields, which are strong in a molecule or a molecular ion, would lower the index most along its bonds, and can halve the birefringence.", "The onsets rest on HSE06's gap, which is too narrow in such crystals, and leave out excitons, which lower a real edge and so take back much of that error, or reverse it. In our two tests, that gap lay 0.3 and 0.4 eV above the measured edge of absorption.", "Coordinates of k are in the reciprocal axes of the conventional cell.", "The remaining notes are on the crystal's structure and ground state.", "In a crystal of molecules, the gap in r²SCAN+rVV10 was typically 35 to 45% narrower than by G₀W₀ in our tests."], "values": {"refractive_index_at_long_wavelengths": 1.72, "electronic_permittivity": 2.97, "refractive_index_at_589_nm": 1.75, "refractive_index_at_589_nm_by_polarisation": {"along a": 1.68, "along b": 1.74, "along c": 1.82}, "birefringence_at_long_wavelengths": 0.135, "birefringence_at_589_nm": 0.146, "abbe_number": 40, "onset_of_direct_absorption_at_1_per_μm_eV": 6.09, "onset_above_band_gap_eV": 0.12, "onset_of_direct_absorption_at_10_per_μm_eV": 6.88, "direct_absorption_at_589_nm_per_μm": 0, "efficiency_of_an_ideal_solar_cell_0.5_μm_thick_by_direct_absorption_percent": 0.0}, "structure": {"cell": {"a": 7.876, "b": 9.843, "c": 9.869}, "sites": [["Si", "8c", 0.0395, 0.1907, 0.127], ["C", "8c", 0.073, 0.0518, 0.0016], ["H", "8c", 0.0904, 0.0988, 0.9019], ["H", "8c", 0.1249, 0.7613, 0.39], ["H", "8c", 0.1816, 0.2112, 0.636], ["H", "8c", 0.1936, 0.0022, 0.026], ["Br", "8c", 0.0244, 0.0907, 0.3324]], "relaxed_in": "r²SCAN+rVV10", "starting_structure": "a measured one from the Crystallography Open Database"}, "ground_state": {"method": "r²SCAN+rVV10", "program": "dft", "energy_above_hull_meV_per_atom": 80, "magnetic_order": "none"}, "notes_on_the_results": {"notes": ["Every transition is moved up by 0.79 eV, which makes the least direct gap 6.00 eV, as in HSE06. The band gap in HSE06 is 5.97 eV, and without phonons nothing is absorbed between the two.", "The transition across r²SCAN+rVV10's least direct gap, at a point near k = (0.26, 0, 0), is forbidden or nearly so: its Kane energy 2|p|²/m is under 0.01 eV. The first transition at that point whose mean Kane energy is 1 eV or more lies 0.88 eV higher.", "The polarisations' onsets lie close together: their spread, from where one reaches 1 per μm to where all do, is 0.08 eV.", "Up to 13 eV, the mean ε₂, smoothed by 0.1 eV, has peaks of 6.1 at 8.4 eV and 5.1 at 10.0 eV.", "The remaining notes are on the crystal's structure and ground state.", "Its volume ends 5% smaller than in the measured structure from which it began. The calculation leaves out thermal and zero-point expansion."]}, "run_times": {"this_property": ["HSE06 single point with band energies (56 atoms, 8 k-points, bands at 6 k-points): 26 s on 32 vCPUs (AMD EPYC).", "r²SCAN+rVV10 single point with independent-particle optics (56 atoms, 24 k-points, 12-point k-mesh for the optics, 240 bands, k·p interpolation between the k-points): 47 s on 16 vCPUs (Intel Xeon).", "r²SCAN+rVV10 single point with independent-particle optics (56 atoms, 24 k-points, 1 k-point for the optics, 104 empty bands): 44 s on 16 vCPUs (Intel Xeon).", "Together these used 38 vCPU-minutes."]}}